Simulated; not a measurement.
{"title": "P in place of N, by its depth in GaN(11-20)", "sort": "surface segregation", "process": "epitaxy on GaN from the vapour, or its doping, pretreatment or contamination", "equation": "P (deep) + N (shallow) → P (shallow) + N (deep)", "surface": "GaN(11-20): the unreconstructed a-plane. It is clean.", "series": [{"series": "surface segregation, as the dopant changes (its sublattice: anion sites; crystal: GaN; face: (11-20); cover: none)", "what_changes": "the dopant", "here": "P"}, {"series": "surface segregation, as the face changes (dopant: P; its sublattice: anion sites; crystal: GaN; cover: none)", "what_changes": "the face", "here": "(11-20)"}, {"series": "surface segregation, as the crystal changes (dopant: P; its sublattice: anion sites; face: (11-20); cover: none)", "what_changes": "the crystal", "here": "GaN"}], "method": {"slab": "The slab has 8 atomic layers, and was built at the bulk's r²SCAN+rVV10 lattice constants. Its lowest layer is held, as is the underside's ending of H. The top's reconstruction and cover were chosen, and weren't tested against others. The dopant was relaxed from the lattice's sites. No other form, such as an interstitial, was searched for. For this record DFT relaxed all but the 32 held atoms of the slab's 144 (Ga₆₄PN₆₃H₁₆), in a periodic cell of 11.01 by 10.35 Å at 90° (1.14 nm²) that is 25 Å high.", "dft": "Plane-wave PAW DFT in our DFT code, with a cutoff of 510 eV (around which the plane waves fade out), a 2×2 mesh of k-points shifted from Γ by 0.5 and 0.5 of a step, Gaussian smearing of 0.02 eV and a dipole correction. Structures were converged on r²SCAN+rVV10's own forces, to 0.03 eV/Å unless a doubt says otherwise, by our optimiser, in which a learned potential only chooses the next point. Each energy is then a single point with a search for lower electronic states, magnetic ones included. The values in HSE06-D3(BJ), rev-vdW-DF2, RPBE and ωB97M-V are such single points on r²SCAN+rVV10's structures, and not those methods' own minima or saddles. RPBE has no dispersion term, so can put a state that dispersion binds, as it does a large adsorbed molecule, far too high.", "search": "Each slab was relaxed by DFT from the built lattice, with no search for rebuilt forms, so a lower form may exist."}, "known_errors": ["This sort of step missed our check against measurements. Against 6 measured segregation enthalpies on Si(001) and Ge(001), r²SCAN+rVV10 was off by 0.29 eV on average (53% of their mean size), and too low in 4. On the same structures the error was 0.30 eV (53%) in HSE06-D3(BJ), 0.26 eV (47%) in rev-vdW-DF2, 0.28 eV (51%) in RPBE. Of 9 differences over 0.3 eV between those cases, r²SCAN+rVV10 had the right sign in 8, and was off by 0.39 eV (72%) on average. The references are all one laboratory's, from growth that may not have reached equilibrium, and no compound was checked.", "On our structures, mostly of non-metals, VASP's single points repeated 133 of r²SCAN+rVV10's barriers to 0.008 eV on average (1% of their mean size), and 159 reaction energies to 0.012 eV (1%). A finer k-mesh moved such values by under 0.01 eV on average (under 1%), and by 0.17 eV at most.", "Segregation energies can depend more on the k-mesh than that average, where the dopant gives a carrier. A dopant can also give its carrier to the surface's own states, and its energy then needn't have levelled off by the deep reference's layer.", "Energies are electronic ones, extrapolated to no smearing, with no zero-point, thermal or entropy terms and no spin–orbit coupling. They hold for this slab and coverage, and the slab's size wasn't varied for this case."], "values": [{"quantity": "segregation energy to the top atomic layer", "definition": "The neutral slab's energy with the P atom there, less that with it in the fifth atomic layer, so it's negative where the shallower site is favoured. There is one P atom to 114 Å² of the face, so neither state is the dilute bulk's.", "eV": {"r²SCAN+rVV10": -2.58, "HSE06-D3(BJ)": -2.44, "rev-vdW-DF2": -2.53, "RPBE": -2.56, "ωB97M-V": -2.67}, "agreement": "The slab's 4 methods with dispersion agree on the sign, and span 0.23 eV, or 9% of r²SCAN+rVV10's value. RPBE, without dispersion, has the same sign as r²SCAN+rVV10."}, {"quantity": "segregation energy to the second atomic layer", "definition": "As for the value before, at this site.", "eV": {"r²SCAN+rVV10": -0.41, "HSE06-D3(BJ)": -0.35, "rev-vdW-DF2": -0.39, "RPBE": -0.39, "ωB97M-V": -0.37}, "agreement": "The slab's 4 methods with dispersion agree on the sign, and span 0.06 eV, or 15% of r²SCAN+rVV10's value. RPBE, without dispersion, has the same sign as r²SCAN+rVV10."}, {"quantity": "segregation energy to the third atomic layer", "definition": "As for the value before, at this site.", "eV": {"r²SCAN+rVV10": -0.24, "HSE06-D3(BJ)": -0.25, "rev-vdW-DF2": -0.23, "RPBE": -0.25, "ωB97M-V": -0.25}, "agreement": "The slab's 4 methods with dispersion agree on the sign, and span 0.02 eV, or 8% of r²SCAN+rVV10's value. RPBE, without dispersion, has the same sign as r²SCAN+rVV10."}, {"quantity": "segregation energy to the fourth atomic layer", "definition": "As for the value before, at this site.", "eV": {"r²SCAN+rVV10": -0.06, "HSE06-D3(BJ)": -0.05, "rev-vdW-DF2": -0.06, "RPBE": -0.05, "ωB97M-V": -0.05}, "agreement": "The slab's 4 methods with dispersion agree on the sign, and span 0.01 eV. RPBE, without dispersion, has the same sign as r²SCAN+rVV10."}], "states": {"about": "All of these are r²SCAN+rVV10's, unless a key names another method. An atom's number is its place in the cell, and a bonded neighbour is any atom within about 1.3 times the sum of the covalent radii, which at a saddle can be a mere contact. A slab's gap and edges are those of the whole thin slab at its k-points, surface states and underside included, so they aren't the material's own. Those points omit Γ, so they can overstate even the slab's gap, and serve only to compare states. The dipole is the whole cell's, and is positive where its positive end is on top.", "each": [{"state": "P in the top atomic layer", "formula": "Ga₆₄PN₆₃H₁₆", "forms_relaxed_by_dft": 1, "bonded_neighbours_Å": {"P7": "Ga5 2.25, Ga10 2.28, Ga25 2.40"}, "bader_charges_e": {"P7": -0.86}, "gap_eV": {"r²SCAN+rVV10": 3.03, "HSE06-D3(BJ)": 3.85}, "band_edges_from_the_vacuum_eV": {"r²SCAN+rVV10": {"highest_filled": -6.23, "lowest_empty": -3.2}, "HSE06-D3(BJ)": {"highest_filled": -6.64, "lowest_empty": -2.79}}, "dipole_e_Å": -0.02, "positions_Å": "Ga5 4.72 2.59 18.32; P7 4.30 4.64 19.13; Ga10 6.32 5.32 18.32; Ga25 3.63 5.21 16.90"}, {"state": "P in the second atomic layer", "formula": "Ga₆₄PN₆₃H₁₆", "forms_relaxed_by_dft": 1, "bonded_neighbours_Å": {"P24": "Ga26 2.21, Ga22 2.22, Ga10 2.23, Ga42 2.27"}, "bader_charges_e": {"P24": -1.06}, "gap_eV": {"r²SCAN+rVV10": 2.82, "HSE06-D3(BJ)": 3.6}, "band_edges_from_the_vacuum_eV": {"r²SCAN+rVV10": {"highest_filled": -5.9, "lowest_empty": -3.08}, "HSE06-D3(BJ)": {"highest_filled": -6.26, "lowest_empty": -2.66}}, "dipole_e_Å": 0.07, "positions_Å": "Ga10 5.99 5.47 18.60; Ga22 7.35 2.33 16.93; P24 7.33 4.55 17.08; Ga26 9.41 5.27 16.94; Ga42 6.35 5.26 15.16"}, {"state": "P in the third atomic layer", "formula": "Ga₆₄PN₆₃H₁₆", "forms_relaxed_by_dft": 1, "bonded_neighbours_Å": {"P39": "Ga57 2.21, Ga42 2.21, Ga37 2.22, Ga25 2.25"}, "bader_charges_e": {"P39": -1.13}, "gap_eV": {"r²SCAN+rVV10": 2.76, "HSE06-D3(BJ)": 3.53}, "band_edges_from_the_vacuum_eV": {"r²SCAN+rVV10": {"highest_filled": -5.93, "lowest_empty": -3.17}, "HSE06-D3(BJ)": {"highest_filled": -6.28, "lowest_empty": -2.75}}, "dipole_e_Å": 0.01, "positions_Å": "Ga25 3.53 5.28 17.22; Ga37 4.60 2.35 15.25; P39 4.54 4.57 15.34; Ga42 6.63 5.28 15.24; Ga57 3.57 5.27 13.49"}, {"state": "P in the fourth atomic layer", "formula": "Ga₆₄PN₆₃H₁₆", "forms_relaxed_by_dft": 1, "bonded_neighbours_Å": {"P56": "Ga42 2.20, Ga58 2.20, Ga74 2.21, Ga54 2.21"}, "bader_charges_e": {"P56": -1.11}, "gap_eV": {"r²SCAN+rVV10": 2.9, "HSE06-D3(BJ)": 3.68}, "band_edges_from_the_vacuum_eV": {"r²SCAN+rVV10": {"highest_filled": -6.02, "lowest_empty": -3.12}, "HSE06-D3(BJ)": {"highest_filled": -6.37, "lowest_empty": -2.69}}, "dipole_e_Å": 0.03, "positions_Å": "Ga42 6.30 5.28 15.48; Ga54 7.34 2.33 13.68; P56 7.33 4.54 13.69; Ga58 9.41 5.28 13.68; Ga74 6.31 5.28 11.88"}, {"state": "P in the fifth atomic layer", "formula": "Ga₆₄PN₆₃H₁₆", "forms_relaxed_by_dft": 1, "bonded_neighbours_Å": {"P71": "Ga89 2.20, Ga57 2.20, Ga74 2.20, Ga69 2.21"}, "bader_charges_e": {"P71": -1.11}, "gap_eV": {"r²SCAN+rVV10": 2.88, "HSE06-D3(BJ)": 3.65}, "band_edges_from_the_vacuum_eV": {"r²SCAN+rVV10": {"highest_filled": -6.03, "lowest_empty": -3.16}, "HSE06-D3(BJ)": {"highest_filled": -6.38, "lowest_empty": -2.73}}, "dipole_e_Å": 0.03, "positions_Å": "Ga57 3.56 5.28 13.92; Ga69 4.60 2.33 12.08; P71 4.58 4.54 12.12; Ga74 6.66 5.28 12.08; Ga89 3.55 5.28 10.32"}]}, "run_times": ["r²SCAN+rVV10 relaxation in our DFT code, with the learned potential PET-MAD choosing the steps, 5 runs (144 atoms): 98 to 191 s each on 16 vCPUs (AMD EPYC, Intel Xeon).", "r²SCAN+rVV10 single point in our DFT code, with a search for lower electronic states, 5 runs (144 atoms): 137 to 510 s each on 16 vCPUs (AMD EPYC, Intel Xeon).", "rev-vdW-DF2 single point in our DFT code, with a search for lower electronic states, 5 runs (144 atoms): 122 to 240 s each on 16 vCPUs (AMD EPYC 9755, Intel Xeon).", "RPBE single point in our DFT code, with a search for lower electronic states, 5 runs (144 atoms): 86 to 135 s each on 16 vCPUs (AMD EPYC, Intel Xeon).", "HSE06-D3(BJ) single point in our DFT code, with a search for lower electronic states, 5 runs (144 atoms): 1,041 to 1,556 s each on 16 vCPUs (AMD EPYC 9755, Intel Xeon).", "ωB97M-V single point in our DFT code, with a search for lower electronic states, 5 runs (144 atoms): 3,527 to 8,575 s each on 16 vCPUs (AMD EPYC, AMD EPYC 9755, Intel Xeon)."]}